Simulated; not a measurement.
{"material": "amorphous Ta₉₀Zr₁₀ oxide", "family": "amorphous high-κ oxides", "design": {"base": "Ta", "second": "Zr", "second_percent": 10, "third": null, "third_percent": 0, "fourth": null, "fourth_percent": 0, "nitrogen": 0}, "nominal_atomic_percent": {"O": 71.01, "Ta": 26.09, "Zr": 2.9}, "method": "The learned potential PET-MAD-S 1.6 cooled 6 melts of about 100 atoms (starting temperature 4200 to 4500 K) at 92 to 98 K/ps, with its pressure corrected to DFT's, to 45% of their starting temperature, and then to 300 K in a few ps. r²SCAN+rVV10 then relaxed each glass's atoms and volume at 0 K. Springs kept the hot anions from pairing. So fast a quench leaves more disorder than a real glass has, and the composition may really crystallise or unmix. VASP then calculated the cells in r²SCAN+rVV10 at one k-point, without spin. A cell counts as relaxed if no force is over 0.15 eV/Å. A learned potential proposes how the ions follow a strain or a field, and directions in which it slides are pinned. That can leave one cell's modulus a fifth too high. The moduli are Voigt's averages, an upper bound. Neighbours are counted within 1.32 times the cation's usual distance to its three nearest anions, and their means are over the cations. The mean bond length averages each kind of bond's median. The formation energy is from the elements' crystals and molecules, whose runs had their own cutoff and k-meshes, with no correction. The electrons' responses are plain r²SCAN's. The spectrum is of independent electrons on a finer mesh, with the empty bands raised by HSE06's shift. Tauc's line is fitted where α is 30,000 to 200,000 per cm, and no gap is given where it ends well below the cells' lowest transitions. The index is at 633 nm, from ε∞ in a finite field, with that spectrum's dispersion.", "check_against_measurements": {"summary": "Against measurements on dense films and bulk glasses of oxides and oxynitrides, this method's mean error, and its root-mean-square error in a change, were: density 1% low and 5% (45 cases); Young's modulus 18% low and 21% (29 cases); index 1% high and 3% (34 cases); dielectric constant κ 3% low and 37% (76 cases); Tauc gap 13% low and 23% (31 cases, and 1 with no value). Over amorphous materials of all sorts, they were 1% high and 2% for 50 bond lengths, and 1% high and 13% for 53 coordination numbers. No formation energy or thermal conductivity was compared.", "properties": {"density": {"bar": "met", "least_change_taken_as_resolved": "12%"}, "Young's modulus": {"bar": "missed, with an error in a change of 21% (23% among films), against a bar of 11% and 64% for predicting no change", "least_change_taken_as_resolved": "26%"}, "refractive index": {"bar": "missed, with an error in a change of 4.1% among films, against a bar of 3.5% and 19% for predicting no change", "least_change_taken_as_resolved": "7%"}, "dielectric constant κ": {"bar": "missed, with an error in a change of 37% (45% among films), against a bar of 15% and 90% for predicting no change", "least_change_taken_as_resolved": "57%"}, "Tauc gap": {"bar": "missed, with an error in a change of 23%, against a bar of 9% and 39% for predicting no change", "least_change_taken_as_resolved": "26%"}, "mean bond length": {"bar": "missed, with an error in a change of 2.7% among films, against a bar of 2% and 22% for predicting no change", "least_change_taken_as_resolved": "4%"}, "mean coordination number": {"bar": "missed, with an error in a change of 13% (15% among films), against a bar of 10% and 69% for predicting no change", "least_change_taken_as_resolved": "17%"}}}, "density_g_per_cm3": {"mean": 7.44, "standard_error": 0.121, "cells": 6}, "youngs_modulus_gpa": {"mean": 100.594, "standard_error": 6.197, "cells": 6}, "refractive_index": {"mean": 2.129, "standard_error": 0.02, "cells": 4}, "static_dielectric_constant": {"mean": 20.421, "standard_error": 0.588, "cells": 4}, "tauc_gap_ev": {"mean": 4.615, "standard_error": 0.019, "cells": 4}, "mean_coordination": {"mean": 5.776, "standard_error": 0.065, "cells": 6}, "mean_bond_length_angstrom": {"mean": 1.981, "standard_error": 0.006, "cells": 6}, "formation_energy_ev_per_atom": {"mean": -3.086, "standard_error": 0.004, "cells": 6}, "reuss_lower_bound_on_youngs_modulus_gpa": 88.997, "neighbours": {"O": {"Ta": {"number": 2.099, "median_distance_angstrom": 1.966}, "Zr": {"number": 0.261, "median_distance_angstrom": 2.107}}, "Ta": {"O": {"number": 5.731, "median_distance_angstrom": 1.966}}, "Zr": {"O": {"number": 6.167, "median_distance_angstrom": 2.107}}}, "spectrum": {"note": "Near and below the gap it includes the defect states that so fast a quench leaves.", "photon_energy_ev": [3.6, 4.1, 4.6, 5.1, 5.6, 6.1, 6.6, 7.1, 7.6], "epsilon_2": [0.0, 0.0, 0.019, 0.673, 2.652, 4.723, 5.758, 5.751, 5.306]}, "notes_on_the_results": {"remarks": ["HSE06's highest filled and lowest empty levels at Γ, which may be a defect's, lie 4.58, 4.71, 4.67, 4.71 eV apart in the cells. It puts the six levels on each side of the gap 1.05 eV further apart, on average, than r²SCAN does.", "Tauc's line is fitted to the cells' mean r²SCAN spectrum of independent electrons, raised by that much, where α is 30,000 to 200,000 cm⁻¹. α first reaches 10,000 cm⁻¹ at 4.80 eV and 100,000 cm⁻¹ at 5.25 eV.", "The cells' own indices are 2.091, 2.130, 2.112, 2.183, and those cells' mean density is 7.404 g/cm³."]}, "run_times": ["melt and quench on the learned potential PET-MAD-S 1.6 (with VASP's single points, to correct its pressure), 6 runs (100 atoms): 4,658 to 7,935 s each on 4 vCPUs (AMD EPYC, Intel Xeon).", "r²SCAN+rVV10 relaxation in VASP, 6 runs (100 atoms): 550 to 1,180 s each on 16 vCPUs (AMD EPYC, Intel Xeon).", "r²SCAN response to a field in VASP, 4 runs (100 atoms): 1,276 to 3,746 s each on 16 vCPUs (AMD EPYC, Intel Xeon).", "r²SCAN+rVV10 force constants in VASP, 4 runs (100 atoms): 489 to 897 s each on 16 vCPUs (AMD EPYC, Intel Xeon).", "r²SCAN+rVV10 elastic constants in VASP, 6 runs (100 atoms): 877 to 1,582 s each on 16 vCPUs (AMD EPYC, Intel Xeon).", "HSE06 levels in VASP, 4 runs (100 atoms): 223 to 385 s each on 16 vCPUs (AMD EPYC, Intel Xeon).", "r²SCAN optical spectrum in VASP, 4 runs (100 atoms): 467 to 1,040 s each on 16 vCPUs (AMD EPYC, Intel Xeon)."]}